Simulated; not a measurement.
{"formula": "GdNi12B6", "space_group": "Cmc2_1", "property": "Mössbauer parameters", "of": {"nucleus": "155Gd"}, "method": {"name": "r²SCAN", "program": "dft", "known_error": "In our tests its isomer shifts missed 17 measured ones by 0.02 mm/s on average, of a range of 0.7."}, "notes": ["The parameters are for atoms at rest. Velocities are for the γ ray of 86.5 keV. The coupling is eQVzz, for the ground level's tabulated quadrupole moment Q of +1270 mb (Stone, IAEA, INDC(NDS)-0833, 2021).", "The isomer shift is against a source in SmPd₃, from the density at the nucleus by a straight line that is fitted to the measured shifts of 17 sites. Thirteen of those sites are in closely related silicides, and none is in an oxide. In our tests on three metals, Vzz was 0.4 to 1.6 times the measured one.", "Spin–orbit coupling is left out, which can move the gradients at and beside Gd. In our tests it moved some heavy elements' by next to nothing, and Bi's in Bi₂Se₃ by over half.", "The gradients are those of the magnetic state, whose order, uneven filling of the orbitals or slight distortion can give a site a gradient or an asymmetry that the structure's symmetry forbids.", "The remaining notes are on the crystal's structure and ground state.", "r²SCAN can choose the wrong magnetic order in a metal."], "caution": "The crystal's structure or ground state is in some doubt; see the notes after the results.", "values": {"sites": {"Gd": {"isomer_shift_mm_per_s": 0.52, "quadrupole_coupling_mm_per_s": -2.13, "Vzz_1e21_V_per_m2": -4.85, "asymmetry": 0.77, "Vzz_axis": "at 34° to its shortest bond (to B)"}}}, "structure": {"cell": {"a": 9.487, "b": 7.308, "c": 10.915}, "sites": [["Gd", "4a", 0, 0.1673, 0.0008], ["Ni", "4a", 0, 0.2201, 0.3979], ["Ni", "4a", 0, 0.432, 0.5801], ["Ni", "8b", 0.1315, 0.3264, 0.7631], ["Ni", "8b", 0.1314, 0.3429, 0.2218], ["Ni", "8b", 0.1324, 0.0137, 0.2419], ["Ni", "8b", 0.1822, 0.1865, 0.5603], ["Ni", "8b", 0.1922, 0.4646, 0.4299], ["B", "4a", 0, 0.163, 0.6611], ["B", "4a", 0, 0.4876, 0.3403], ["B", "8b", 0.2066, 0.1935, 0.3754], ["B", "8b", 0.2151, 0.4591, 0.6122]], "relaxed_in": "r²SCAN", "starting_structure": "a calculated one from the Materials Project"}, "ground_state": {"method": "r²SCAN", "program": "dft", "energy_above_hull_meV_per_atom": 0, "magnetic_order": "antiferromagnetic", "kind_of_order_is_decided_in_this_method": false}, "notes_on_the_results": {"notes": ["No hyperfine field is given, since in our tests at Eu and Gd its contact part was 3 to 8 times the whole measured field.", "The remaining notes are on the crystal's structure and ground state.", "The magnetic order is undecided, since the lowest states are too close to rank with confidence."]}, "run_times": {"this_property": ["r²SCAN single point with electric field gradients, 2 runs (38 atoms, spin-polarised): 5.7 min (144 k-points) and 12 min (288 k-points) on 16 vCPUs (Intel Xeon)."]}}